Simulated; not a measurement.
{"formula": "Hf2FeP", "space_group": "P2_1/m", "property": "magnetic ground state among collinear orders", "method": {"name": "r²SCAN", "program": "dft", "known_error": "On metals of V to Ni other than oxides and halides in our tests, it told rightly whether a magnet has a net moment or is an antiferromagnet in 82 of 96, made strong magnets' net moments 14% too large on average, and gave moments to 13 of 22 that have no magnetic order. Its competing phases and elements may have used any of our builds. Put on one zero, their energies agreed within 0.13 meV per atom in nine of ten, but about one magnetic run in fifty ended in another state."}, "notes": ["The moments are spins alone, and a site's is that within a sphere whose radius is about 0.4 of its atom's shortest bond.", "A label such as Hf1 counts that element's sites, in the structure's order.", "The values with spin–orbit coupling rest on a further run, with no atom moved and the spins started along c. All the others leave it out.", "r²SCAN puts the magnetic metals Cr, Fe and Co too low in energy beside many of their compounds, so one that has been made can seem unstable, most of all where that element is among its competing phases.", "Plain r²SCAN's moments in the antiferromagnetic metals that we tested were about right where the measured ones are large, but 1 to 2 μB too high where those are about 2 μB or less. Plain r²SCAN also gives moments, small or large, to many metals that have no magnetic order."], "caution": "Some of these results are doubtful; see the notes after them.", "structure": {"cell": {"a": 5.243, "b": 3.512, "c": 7.559, "beta": 108.7}, "sites": [["Hf", "2e", 0.2107, 0.25, 0.425], ["Hf", "2e", 0.7214, 0.25, 0.9316], ["Fe", "2e", 0.1291, 0.25, 0.7838], ["P", "2e", 0.6323, 0.25, 0.2874]], "relaxed_in": "r²SCAN", "starting_structure": "a calculated one from the Alexandria database"}, "values": {"magnetic_order": "antiferromagnetic", "kind_of_order_is_decided_in_this_method": true, "net_moment_μB_per_formula_unit": 0.0, "site_moments_μB": {"Hf1": [0.08, -0.08], "Fe": [1.88, -1.88]}, "with_spin_orbit": {"sizes_of_spin_moments_μB": {"Fe": 1.87}}, "without_it_on_the_same_k_points": {"sizes_of_spin_moments_μB": {"Fe": 1.88}}, "list_of_orders": [{"order": "spins opposed in none of the Fe–Fe pairs at 3.52 Å, all at 4.28 Å, none at 4.43 Å and all at 4.53 Å", "energy_meV_per_magnetic_atom": -49}, {"order": "the ground state's order (spins opposed in none of the Fe–Fe pairs at 3.52 Å, all at 4.28 Å, all at 4.43 Å and all at 4.53 Å)", "energy_meV_per_magnetic_atom": -48}, {"order": "spins opposed in none of the Fe–Fe pairs at 3.52 Å, all at 4.28 Å, all at 4.43 Å and none at 4.53 Å", "energy_meV_per_magnetic_atom": -30}, {"order": "spins opposed in none of the Fe–Fe pairs at 3.52 Å, none at 4.28 Å, all at 4.43 Å and none at 4.53 Å", "energy_meV_per_magnetic_atom": -27}, {"order": "parallel spins", "energy_meV_per_magnetic_atom": 0}, {"order": "spins opposed in all of the Fe–Fe pairs at 3.52 Å, half at 4.28 Å, half at 4.43 Å and half at 4.53 Å", "energy_meV_per_magnetic_atom": 97}]}, "ground_state": {"method": "r²SCAN", "program": "dft", "energy_above_hull_meV_per_atom": 112}, "notes_on_the_results": {"notes": ["By their coarse meshes of k-points, the list's energies can be several meV off.", "Spins are parallel out to 3.51 Å, and opposed in all of the Fe–Fe pairs at 4.29 Å and in all at 4.43 Å. The spins form alternating (001) layers, 3.1 to 4.1 Å apart.", "This is the lowest state found from 16 collinear starts. The list's distances and energies, per Fe, are from rougher runs with fewer k-points, on the structure relaxed from parallel spins. With the two compared states relaxed and with the full k-points, this state lies 53 meV per Fe below parallel spins. The order that is lowest in the list has no final run to set against this one, so the pattern of the opposed spins is in doubt. The list leaves out further states, from −13.8 up."]}}